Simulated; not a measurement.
{"formula": "V5Al4", "space_group": "I4/mmm", "property": "magnetic moments under pressure", "method": {"name": "r²SCAN, from cells of slightly less and more volume with the shape and atoms relaxed, at 0 K", "program": "dft", "known_error": "In our tests of r²SCAN on three strongly magnetic metals, the net moment's fall with pressure was within 12% of the measured one in two of them, but three times too small in YFe₂, and in 29 crystals whose d ln m/d ln V was 1 or more, another meta-GGA found no magnetic order in half, and typically differed by a factor of two in the rest."}, "caution": "The crystal's structure or ground state is in some doubt; see the notes after the results.", "values": {"log_moment_slope_with_log_volume": 9.54, "hydrostatic_bulk_modulus_GPa": 129}, "structure": {"cell": {"a": 8.705, "c": 3.373}, "sites": [["V", "2a", 0, 0, 0], ["V", "8h", 0.3288, 0.3288, 0], ["Al", "8i", 0.3223, 0, 0]], "relaxed_in": "r²SCAN", "starting_structure": "a calculated one from the Alexandria database"}, "ground_state": {"method": "r²SCAN", "program": "dft", "energy_above_hull_meV_per_atom": 126, "magnetic_order": "antiferromagnetic"}, "notes_on_the_results": {"notes": ["With 2% less and more volume (steps of 0.02 in ln V), and the shape and atoms relaxed, in the same magnetic order, the pressure changes by +2.71 and −2.44 GPa, which is a bulk modulus of 129 GPa. Each 1% of volume changes a by 0.34% and c by 0.32%.", "The integral of the spin density's size, which is 0.36 μB per atom, changes by −19.99% when squeezed and by +18.19% when stretched, so d ln m/d ln V is 9.54.", "The remaining notes are on the crystal's structure and ground state.", "Only some starts reach its moments, and DFT often gives such a metal moments that the real one lacks, so this one's may not be real.", "In its magnetic order, a distortion strains the crystal by up to 0.3%, which is averaged out in the structure that is given."]}, "run_times": {"this_property": ["r²SCAN relaxation in a fixed cell, 8 runs (18 atoms, 320 k-points, spin-polarised): from 24 s (1 step) to 54 s (3 steps) on 16 vCPUs (AMD EPYC), summing to 4.9 min."]}}